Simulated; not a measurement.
{"material": "amorphous Nb₃₃Al₂₉Ti₂₀Ge₁₈ oxide", "nominal_atomic_percent": {"Al": 9.6, "Ge": 5.96, "Nb": 10.93, "O": 66.89, "Ti": 6.62}, "how_its_cells_were_made": "The learned potential PET-MAD-S 1.6 cooled 6 melts of about 100 atoms (starting temperature 3700 to 4100 K) at 81 to 90 K/ps, with its pressure corrected to DFT's, to 45% of their starting temperature, and then to 300 K in a few ps. VASP, in r²SCAN+rVV10 without spin, then relaxed each glass's atoms and volume at 0 K. Springs kept the hot anions from pairing. So fast a quench leaves more disorder than a real glass has, and the composition may really crystallise or unmix.", "cells": 6, "density": {"method": "The volume that VASP's r²SCAN+rVV10 gave after the learned potential's quench.", "known_error": "It was 4% from the measured density (root mean square) in 45 oxide glasses and dense films.", "g_per_cm3": 4.09}, "thermal_conductivity": {"method": "Calculated by the harmonic theory of Allen and Feldman, in r²SCAN+rVV10 without spin, by our plane-wave PAW DFT code. That relaxed each cell's atoms again at its volume, to 0.003 eV/Å, and found its force constants by perturbation theory, at 500 eV and Γ. They were interpolated to 4×4×4 wavevectors, with the long-ranged forces of the Born charges. A mode's diffusivity sums its couplings to the others by the heat flux, and we gave that sum's delta function a Gaussian's standard deviation of 1.2 to 1.4 meV, which is four spacings of the lower half of the modes. The modes have Bose–Einstein statistics, and the structure is frozen at every temperature. Anharmonicity, the long free paths of sound waves, any electrons' heat and a film's interfaces are left out.", "known_error": "It usually reads low, and it failed its check on films. For about 55 bulk oxide glasses at room temperature, it gave a median 0.8 of the measured value, and 0.65 to 1.1 for eight in ten. About a quarter of those were measured as diffusivities, which we multiplied by our own heat capacities. For 19 oxide and nitride films the median was 0.8 too, but that range was 0.5 to 1.6, and it predicted the changes between one laboratory's films no better than assuming none. In–Zn and In–Ga–Zn oxides read 0.45 to 0.75, and no oxide of Hf or Zr could be checked. Other temperatures are nearly unchecked, and the cold values can be much lower still, as Si₃N₄'s was at 100 K.", "numerical_tests": "In tests on three to fourteen oxide cells each, other k-points, a higher cutoff or HSE06 moved the value at 300 K by under 2%. Twice the atoms moved Al₂O₃'s by 2%, and SiO₂'s by −1 ± 8%. VASP's force constants, with our own sum, agreed within 3% in two cells.", "cautions": ["Some of these results are doubtful; see the notes after them."], "at_300_k_w_per_m_k": 0.912, "its_standard_error_over_the_cells": 0.02, "by_cell_at_300_k_w_per_m_k": {"1": 0.899, "2": 0.929, "3": 0.983, "4": 0.914, "5": 0.931, "6": 0.816}, "thermal_diffusivity_at_300_k_mm2_per_s": 0.394, "by_temperature_w_per_m_k": {"100 K": 0.437, "150 K": 0.617, "200 K": 0.747, "250 K": 0.842, "300 K": 0.912, "400 K": 1.0, "500 K": 1.06, "600 K": 1.09}, "notes_on_the_results": {"cautions": ["In cell 4, some interpolated modes away from Γ are imaginary, and are left out."]}}, "minimum_thermal_conductivity": {"method": "Cahill and Pohl's formula, for comparison, with the speeds of sound from Voigt's averages of VASP's r²SCAN+rVV10 elastic constants. For those a learned potential proposed how the ions follow a strain.", "known_error": "For about 75 oxides and nitrides, the value at 300 K was a median 1.0 times the measured one, and 0.7 to 1.6 for eight in ten. Such cells' Young's moduli average about a fifth under the measured ones, so the speeds are probably a tenth low.", "longitudinal_and_transverse_speeds_km_per_s": [5.6, 3.08], "at_300_k_w_per_m_k": 1.1, "at_high_temperature_w_per_m_k": 1.2}, "thermodynamics": {"method": "Our harmonic sums over the same r²SCAN+rVV10 modes of our DFT code, at constant volume.", "known_error": "They weren't checked against measurements. They leave out anharmonicity, expansion, the glass transition and the configurational entropy.", "heat_capacity_j_per_g_k": {"100 K": 0.212, "150 K": 0.333, "200 K": 0.431, "250 K": 0.508, "300 K": 0.567, "400 K": 0.646, "500 K": 0.694, "600 K": 0.724}, "vibrational_entropy_at_300_k_j_per_k_and_mole_of_atoms": 17.1, "zero_point_energy_mev_per_atom": 79.1}, "vibrations": {"method": "Our sums over the same harmonic r²SCAN+rVV10 modes and Allen–Feldman diffusivities of our DFT code, with the cells pooled. A participation ratio is 1 where all atoms share a mode's energy equally.", "known_error": "They weren't checked against measurements. In four cells of various glasses, VASP's wavenumbers agreed within about 5 cm⁻¹ (root mean square). So small a cell describes the lowest band poorly, and overstates a localised mode's participation ratio.", "columns": ["per cent of the modes", "their mean diffusivity in mm²/s", "per cent of the conductivity at 300 K", "their mean participation ratio at Γ", "per cent of the infrared intensity at Γ, by the Born charges of every cell"], "by_wavenumber_per_cm": {"0 to 100": [6.1, 0.753, 16.5, 0.32, 0.5], "100 to 200": [15.5, 0.487, 26.1, 0.42, 2.8], "200 to 300": [17.1, 0.406, 22.2, 0.46, 10.1], "300 to 400": [14.3, 0.341, 14.0, 0.43, 12.5], "400 to 500": [11.6, 0.261, 7.6, 0.34, 13.4], "500 to 600": [10.3, 0.244, 5.3, 0.29, 17.9], "600 to 700": [7.6, 0.253, 3.3, 0.24, 16.5], "700 to 800": [6.7, 0.272, 2.5, 0.21, 13.3], "800 to 900": [5.9, 0.273, 1.7, 0.2, 7.8], "900 to 1000": [4.2, 0.215, 0.7, 0.11, 4.6], "1000 to 1100": [0.7, 0.09, 0.0, 0.04, 0.7]}}, "dielectric_response": {"method": "Perturbation theory in r²SCAN+rVV10 by our DFT code, on a shifted 2×2×2 mesh, with the ions' part from the harmonic modes at Γ. One soft mode can dominate that part in a cell, so these are medians over every cell.", "known_error": "These weren't themselves checked against measurements. In 356 oxide cells both constants were a median 2% above those of a method in VASP, whose static constant erred by about 25% against measured oxides. That one was 1.6 to 1.8 times too high for five of nine films with much La or Zr, and only 0.4 to 0.6 of the four highest measured constants, those of Nb₂O₅, SrTa₂O₆, LaLuO₃ and a bismuth borate.", "electronic_dielectric_constant": 3.98, "static_dielectric_constant": 14.7, "mean_born_charges_e": {"Al": 3.18, "Ge": 3.82, "Nb": 5.63, "O": -2.18, "Ti": 4.7}}, "run_times": ["r²SCAN+rVV10 relaxation, perturbation theory with a field and Allen–Feldman sums in our DFT code, 6 runs (96 to 103 atoms): 463 to 565 s each on 16 vCPUs (AMD EPYC)."]}